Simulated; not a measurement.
{"formula": "CaRh6Si3As", "space_group": "P-6m2", "property": "relaxed structure and formation energy", "method": {"name": "r²SCAN", "program": "dft", "known_error": "On alloys and other crystals with few anions or none in our tests, it missed measured formation enthalpies by 0.05 eV per atom and volumes by 1.5% on average. Its competing phases and elements may have used any of our builds. Put on one zero, their energies agreed within 0.13 meV per atom in nine of ten, but about one magnetic run in fifty ended in another state."}, "notes": ["A learned potential took the relaxation's first steps, and DFT finished it. No distortion of lower symmetry was looked for, except any that an order of spins or orbitals brings, so the crystal may be unstable against one.", "The hull is built from a list of measured and predicted phases of these elements, in the same method. Most of those were relaxed by a learned potential and then loosely by DFT, which in a few left the potential's cell as it was.", "In our tests the cohesive energies of 22 transition metals missed by 0.4 eV per atom on average, and a compound carries its elements' errors in proportion.", "The states at the Fermi level are averaged over about 0.1 eV.", "A label such as Rh1 counts that element's sites, in the structure's order.", "Our list of phases has no other structure of this formula, so none was compared."], "structure": {"cell": {"a": 7.029, "c": 3.78}, "sites": [["Ca", "1a", 0, 0, 0], ["Rh", "3j", 0.5345, 0.4655, 0], ["Rh", "3k", 0.1958, 0.8042, 0.5], ["Si", "3k", 0.8002, 0.1998, 0.5], ["As", "1c", "1/3", "2/3", 0]], "relaxed_in": "r²SCAN", "before_relaxation": {"source": "a calculated one, made by putting other elements into a structure from the Materials Project or the Crystallography Open Database and relaxing it with the learned potential PET-OMat", "space_group": "P-6m2", "cell": {"a": 7.09, "c": 3.8}, "sites": [["Ca", "1a", 0, 0, 0], ["Rh", "3j", 0.5351, 0.4649, 0], ["Rh", "3k", 0.1957, 0.8043, 0.5], ["Si", "3k", 0.7999, 0.2001, 0.5], ["As", "1c", "1/3", "2/3", 0]]}}, "values": {"formation_energy_eV_per_atom": -0.856, "energy_above_hull_meV_per_atom": 57, "cohesive_energy_eV_per_atom": 5.55, "band_gap_eV": 0.0, "states_at_fermi_level_per_eV_per_atom": 0.33, "unenhanced_sommerfeld_coefficient_mJ_per_K2_per_mol_of_atoms": 0.78, "density_g_per_cm3": 8.39, "volume_Å3_per_atom": 14.7, "magnetic_order": "none", "dimensions_of_bonding": 3, "is_polar": false, "nearest_neighbours_Å": {"Rh–Si": 2.41, "Rh–As": 2.45, "Ca–Rh": 3.04}, "neighbours": {"Ca": "6 Rh at 3.04 Å and 6 Si at 3.08 Å", "Rh1": "1 As at 2.45 Å, 4 Si at 2.49 Å and 6 Rh (2 at 2.79 and 4 at 2.88 Å)", "Rh2": "2 Si at 2.41 Å, 2 As at 2.52 Å, 6 Rh (4 at 2.88 and 2 at 2.90 Å) and 2 Ca at 3.04 Å", "Si": "6 Rh (2 at 2.41 and 4 at 2.49 Å), 2 Si at 2.82 Å and 2 Ca at 3.08 Å", "As": "9 Rh (3 at 2.45 and 6 at 2.52 Å) [AsRh₉ tricapped trigonal prism]"}, "shortest_distances_of_other_pairs_Å": {"Ca–Ca": 3.78}, "lowest_mixture_of_other_formulas": [{"formula": "CaRh6Si4", "space_group": "P-6m2", "share_of_atoms": 0.667, "formation_energy_eV_per_atom": -0.959, "structure_is_from": "OQMD"}, {"formula": "CaRh6SiAs3", "space_group": "P-6m2", "share_of_atoms": 0.333, "formation_energy_eV_per_atom": -0.822, "structure_is_from": "OQMD"}], "energy_above_that_mixture_meV_per_atom": 57}, "notes_on_the_results": {"notes": ["The formation energy is relative to fcc Ca, fcc Rh, diamond Si and black As (not its usual form).", "No lower state came from starting with parallel spins."]}, "run_times": {"relaxation_and_ground_state": ["The learned potential PET-MAD, first guess at the structure, which DFT may not use (11 atoms): 9 s on 4 vCPUs (Intel Xeon).", "r²SCAN single point, 5 runs (11 atoms): from 9 s (225 k-points, light settings) to 17 s (637 k-points) on 4 vCPUs (AMD EPYC), summing to 70 s.", "r²SCAN relaxation (11 atoms, 270 k-points, 5 steps): 24 s on 4 vCPUs (AMD EPYC).", "r²SCAN single point with band energies (11 atoms, 396 k-points, bands at 144 k-points): 14 s on 16 vCPUs (AMD EPYC).", "Together these used 11 vCPU-minutes."]}}